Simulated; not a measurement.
{"formula": "Sr2Rh4GeAs3", "space_group": "P-4m2", "property": "electric field gradients and quadrupole couplings", "method": {"name": "r²SCAN", "program": "dft", "known_error": "In our tests on 74 crystals, 83 quadrupole couplings of various elements lay typically 10% from the measured ones, and within 25% four times in five, though small ones can be far off."}, "notes": ["The gradients are for atoms at rest. Vzz is the tensor's principal value of largest size. A coupling is the size of eQVzz/h, for the isotope's tabulated quadrupole moment Q (Stone, IAEA, INDC(NDS)-0833, 2021). A site's number counts its element's sites in the structure's order."], "caution": "Some of these results are doubtful; see the notes after them.", "values": {"sites": {"Sr": {"Vzz_1e21_V_per_m2": -1.1, "asymmetry": 0.71, "isotope": "87Sr", "quadrupole_coupling_size_MHz": 8.11, "highest_NQR_line_MHz": 1.29}, "Rh1": {"Vzz_1e21_V_per_m2": -2.48, "asymmetry": 0.0}, "Rh2": {"Vzz_1e21_V_per_m2": -1.3, "asymmetry": 0.0}, "Rh3": {"Vzz_1e21_V_per_m2": 5.57, "asymmetry": 0.31}, "Ge": {"Vzz_1e21_V_per_m2": -10.5, "asymmetry": 0.0, "isotope": "73Ge", "quadrupole_coupling_size_MHz": 49.7, "highest_NQR_line_MHz": 8.29}, "As1": {"Vzz_1e21_V_per_m2": -9.79, "asymmetry": 0.0, "Vzz_axis": "along c", "isotope": "75As", "quadrupole_coupling_size_MHz": 73.6, "highest_NQR_line_MHz": 36.8}, "As2": {"Vzz_1e21_V_per_m2": -3.48, "asymmetry": 0.4, "Vzz_axis": "along c (towards a neighbouring Rh)", "isotope": "75As", "quadrupole_coupling_size_MHz": 26.2, "highest_NQR_line_MHz": 13.4}}}, "structure": {"cell": {"a": 4.276, "c": 10.186}, "sites": [["Sr", "2g", 0, 0.5, 0.2553], ["Rh", "1a", 0, 0, 0], ["Rh", "1b", 0.5, 0.5, 0], ["Rh", "2g", 0, 0.5, 0.6225], ["Ge", "1c", 0.5, 0.5, 0.5], ["As", "1d", 0, 0, 0.5], ["As", "2g", 0, 0.5, 0.8676]], "relaxed_in": "r²SCAN", "starting_structure": "a calculated one from the Alexandria database"}, "ground_state": {"method": "r²SCAN", "program": "dft", "energy_above_hull_meV_per_atom": 60, "magnetic_order": "none"}, "notes_on_the_results": {"notes": ["By Löwdin's projections, As1's p orbital along the axis of Vzz holds 1.27 electrons, and the two across it 1.09 each on average; As2's p orbital along the axis of Vzz holds 1.19 electrons, and the two across it 1.17 each on average. These counts move charge from anions to cations, so they compare only between sites with like neighbours, and to about 0.03 electron. In our tests an imbalance of under 0.2 electron followed the gradient poorly.", "At Sr, Rh1, Rh2, Rh3 and Ge, a coarser mesh of k-points may change the gradient by up to a quarter, or by 0.04 × 10²¹ V/m² where it is small."]}, "run_times": {"this_property": ["r²SCAN single point with electric field gradients (10 atoms, 2,250 k-points): 30 s on 16 vCPUs (AMD EPYC).", "r²SCAN single point with electric field gradients (10 atoms, 968 k-points): 40 s on 4 vCPUs (AMD EPYC).", "r²SCAN single point (10 atoms, 486 k-points): 42 s on 4 vCPUs (AMD EPYC).", "Together these used 13 vCPU-minutes."]}}